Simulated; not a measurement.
{"formula": "Sr4Cu2WMoO12", "space_group": "P4/m", "property": "band gap", "method": {"name": "HSE06, without phonons or spin–orbit coupling, but for the values that name the coupling", "program": "dft", "known_error": "In our tests on nine magnetic oxides of copper, HSE06's gap was always wider than the measured one, by 1.4 eV on average."}, "notes": ["Excitations within a partly filled d shell can absorb light far below this gap.", "That is with the moments along c, and is only an estimate, since a magnet's band edges may be other states in the two methods.", "The remaining notes are on the crystal's structure and ground state.", "r²SCAN can choose the wrong magnetic order, or give one to a crystal that really has none."], "values": {"band_gap_eV": 3.13, "gap_type": null, "least_direct_gap_eV": null, "band_gap_with_spin_orbit_eV": 3.12, "sizes_of_the_largest_moments_within_atomic_spheres_μB": {"Cu": 0.77}}, "structure": {"cell": {"a": 5.384, "c": 8.533}, "sites": [["Sr", "4i", 0, 0.5, 0.2489], ["Cu", "1a", 0, 0, 0], ["Cu", "1d", 0.5, 0.5, 0.5], ["W", "1b", 0, 0, 0.5], ["Mo", "1c", 0.5, 0.5, 0], ["O", "2g", 0, 0, 0.275], ["O", "2h", 0.5, 0.5, 0.2244], ["O", "4j", 0.207, 0.2984, 0], ["O", "4k", 0.1999, 0.7058, 0.5]], "relaxed_in": "r²SCAN", "starting_structure": "a calculated one from the Alexandria database"}, "ground_state": {"method": "r²SCAN", "program": "dft", "energy_above_hull_meV_per_atom": 34, "band_gap_eV": 0.89, "band_gap_with_spin_orbit_eV": 0.88, "magnetic_order": "antiferromagnetic"}, "notes_on_the_results": {"notes": ["Whether the gap is direct is left open, since the calculated cell, of 40 atoms, is nearly 4 copies of a smaller one, whose bands it folds together.", "The gap with spin–orbit coupling is HSE06's, less the 0.01 eV that the coupling takes from the gap in r²SCAN on this structure."]}, "run_times": {"this_property": ["HSE06 single point with band energies (40 atoms, 16 k-points, bands at 6 k-points, spin-polarised): 2.3 min on 32 vCPUs (AMD EPYC)."]}}